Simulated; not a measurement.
{"film": "amorphous SiO₂ of low density", "guest": "Ga", "charge": "+1", "method": "Plane-wave PAW DFT in our DFT code, at Γ, in fixed periodic cells with one added atom of the guest. Many starts were proposed by a learned potential, and r²SCAN found every structure here, with a cutoff of 330 eV, coarse grids and a held total spin. Energies are single points at those structures, with a free spin and the program's search for lower electronic states, in r²SCAN, r²SCAN+rVV10 and PBEsol at 570 eV, and in HSE06 and DD-PBE0 at 510 eV. (The cutoffs are smooth, and the program's warnings quote their upper ends, 10% higher.) Another method may prefer another site, spin or path than r²SCAN's. DD-PBE0 is PBE0 with 1/ε∞ of exact exchange, here 0.51. A full shell with a wide gap was tested for a magnetic state only in r²SCAN. There is no spin–orbit coupling, and no thermal or zero-point term. A cell's highest filled and lowest empty Kohn–Sham levels are given where they lie at the guest, shifted for its images, which can put them outside the gap.", "cells": "The film is modelled by 5 periodic cells, with no surface, which were chosen from 12 for a low energy and a wide gap. Each was built from chosen groups, with no dangling bond, by Wooten, Winer and Weaire's bond switching on our own rough springs, at a chosen 1.8 g/cm³, so its chemistry is assumed, and a deposited film has more defects. The learned potential PET-MAD-S 1.6 then relaxed each, with or without a brief anneal, and kept whichever of 60 or more local disturbances lowered it, and r²SCAN+rVV10 relaxed it to zero stress. This record uses 2 of them.", "check_against_measurements": "This film and charge haven't been checked. In the method's main check, which it missed, singly charged ions' barriers in SiO₂ and As₂Se₃ were about a quarter too low. Six looser comparisons were from 56% too low to 31% too high, and four disputed or doubtful measurements were missed by factors of 2 to 9.", "known_errors": "Cells' barriers scatter by a median 21% of their mean. A missed chain leaves a barrier too high, and a missed site too low. Searched twice as hard from another seed, 11 barriers under 2.8 eV moved by a mean of 7% (37% at worst). Higher ones are usually too high: 11 moved by a mean of 12% (39% at worst), mostly downwards. The RPA, at r²SCAN's structures, differed from 113 full shells' barriers by a mean of 4%, and VASP's r²SCAN from 14 barriers by 1%. In cells four times as large, 9 barriers at charge +1 moved by a mean of 1.4%, and 3 other saddles weren't found again. Real films have rarer and deeper traps, and other defects, than a few small cells do.", "film_alone": {"atoms_in_a_cell": {"Si": 36, "O": 72}, "density_g_per_cm3": 1.97, "r²SCAN_permittivity_at_Γ_as_a_median_of_three_cells": {"static": 3.31, "optical": 1.98}, "gap_at_Γ_eV": {"r²SCAN": 6.48, "r²SCAN+rVV10": 6.36, "PBEsol": 5.73, "HSE06": 7.53, "DD-PBE0": 10.99}}, "definitions": "A cell's barrier is the highest top on the lowest chain of hops found that takes the guest from its lowest site to a site at least 10 Å away, and counts from the lowest site. The search, in r²SCAN, pulled the guest from the low sites in many directions, ran elastic bands between some of them, converged the saddles that mattered, and relaxed to both sides of each. The other methods were run only at the first site and r²SCAN's one or two highest tops, so they can miss their own highest. It's that atom's own barrier, with no field and no other defect. The charge is the whole cell's, and the barrier has no correction for its images. The film's strain energy is that of its atoms as they stand, with the guest taken away, over the untouched film. Its lasting change compares the last site with the first, each emptied and relaxed. Two of the film's atoms count as bonded up to 0.33 Å over their covalent radii's sum, unless both are Si, Ge, B or P and they share two or more N, O or C neighbours. A bond is listed as broken or made only if their distance also changes by over 0.5 Å, and a metal's contacts with metals, Si or Ge aren't listed.", "this_charge's_mean_energy_over_the_stablest_at_mid-gap_eV": {"r²SCAN": 0.0, "HSE06": 0.0}, "mean_barrier_eV": {"r²SCAN": 0.36, "r²SCAN+rVV10": 0.37, "PBEsol": 0.4, "HSE06": 0.39, "DD-PBE0": 0.39}, "methods_spread_percent_of_r²SCAN's": 11, "methods_agree_on_the_cells'_order": true, "rates": {"about": "log₁₀ of the rate a second of such a move, from each method's mean barrier, with an assumed prefactor of 10¹³ a second, no field, and the film and the charge unchanged. An error of 0.2 eV is 1.5 powers of ten at 400 °C.", "100 °C": {"r²SCAN": 8.1, "r²SCAN+rVV10": 8.0, "PBEsol": 7.6, "HSE06": 7.7, "DD-PBE0": 7.7, "r²SCAN's_slowest_and_fastest_cells": [7.4, 8.8]}, "400 °C": {"r²SCAN": 10.3, "r²SCAN+rVV10": 10.2, "PBEsol": 10.0, "HSE06": 10.1, "DD-PBE0": 10.1, "r²SCAN's_slowest_and_fastest_cells": [9.9, 10.7]}}, "by_cell": {"cell 1": {"search": "139 pulls and 4 bands met 37 sites and 20 converged saddles, in 5,011 force calls, of which the last 3,891 gained little or nothing.", "barrier_eV": {"r²SCAN": 0.42, "r²SCAN+rVV10": 0.44, "PBEsol": 0.45, "HSE06": 0.43, "DD-PBE0": 0.45}, "r²SCAN": {"lowest_site": {"film's_bonds_changed": "none", "neighbours_Å": "O 2.46", "guest's_Bader_charge_e": 0.88, "cell's_moment_μB": 0, "lowest_empty_level": {"over_the_film's_valence_edge_eV": 4.47, "share_on_the_guest": 0.74}, "film's_strain_energy_eV": 0.37, "atoms_within_3.6_Å_of_the_guest_xyz": "O 1.04 -1.37 -1.76; O 1.46 -1.94 0.65; O 1.20 1.03 -2.22; O -2.16 -1.40 1.49; Si 1.84 -2.46 -0.85; O -2.25 -2.33 -0.86; Si 1.66 -0.37 -2.89"}, "highest_top": {"distance_from_the_lowest_site_Å": 8.9, "film's_bonds_changed_since_then": "none", "neighbours_Å": "O 2.39", "guest's_Bader_charge_e": 0.87, "cell's_moment_μB": 0, "lowest_empty_level": {"over_the_film's_valence_edge_eV": 4.24, "share_on_the_guest": 0.72}, "film's_strain_energy_eV": 0.4, "atoms_within_3.6_Å_of_the_guest_xyz": "O 1.36 -1.94 0.29; O 2.53 -0.02 -0.85; O 2.17 1.68 1.04; O 0.72 -1.09 2.69; Si 2.76 1.54 -0.47; Si 2.90 -1.36 -0.01; Si 1.01 -2.45 1.82; O 1.80 2.38 -1.44"}, "hops": [{"top_eV": 0.38, "neighbours_at_the_top_Å": "O 2.31", "next_site_eV": 0.18, "neighbours_there_Å": "O 2.41", "guest_moves_Å": 4.2, "film's_largest_move_Å": 0.2}, {"top_eV": 0.33, "neighbours_at_the_top_Å": "none (the nearest is O at 2.61)", "next_site_eV": 0.05, "neighbours_there_Å": "none (the nearest is O at 2.52)", "guest_moves_Å": 5.8, "film's_largest_move_Å": 0.2, "lesser_sites_passed": 3}, {"top_eV": 0.17, "neighbours_at_the_top_Å": "O 2.27", "next_site_eV": 0.05, "neighbours_there_Å": "O 2.27, O 2.45", "guest_moves_Å": 3.3, "film's_largest_move_Å": 0.3}, {"top_eV": 0.22, "neighbours_at_the_top_Å": "O 2.29", "next_site_eV": 0.17, "neighbours_there_Å": "O 2.36, O 2.43", "guest_moves_Å": 4.2, "film's_largest_move_Å": 0.4, "lesser_sites_passed": 2}, {"top_eV": 0.42, "neighbours_at_the_top_Å": "O 2.39", "next_site_eV": 0.34, "neighbours_there_Å": "O 2.39, O 2.45", "guest_moves_Å": 3.4, "film's_largest_move_Å": 0.1}, {"top_eV": 0.41, "neighbours_at_the_top_Å": "O 2.17", "next_site_eV": 0.34, "neighbours_there_Å": "O 2.34, O 2.45", "guest_moves_Å": 2.9, "film's_largest_move_Å": 0.1}], "film's_bonds_changed_at_the_end": "none", "lasting_change_in_the_film_eV": 0.0}}, "cell 2": {"search": "150 pulls and 7 bands met 31 sites and 18 converged saddles, in 4,923 force calls, of which the last 3,617 gained little or nothing.", "barrier_eV": {"r²SCAN": 0.31, "r²SCAN+rVV10": 0.3, "PBEsol": 0.34, "HSE06": 0.34, "DD-PBE0": 0.33}, "r²SCAN": {"lowest_site": {"film's_bonds_changed": "none", "neighbours_Å": "O 2.42", "guest's_Bader_charge_e": 0.89, "cell's_moment_μB": 0, "lowest_empty_level": {"over_the_film's_valence_edge_eV": 4.28, "share_on_the_guest": 0.73}, "film's_strain_energy_eV": 0.34, "atoms_within_3.6_Å_of_the_guest_xyz": "O -0.88 2.22 -0.42; O -2.21 0.74 1.09; O 2.66 1.05 -0.23; Si -2.31 2.22 0.37; O 2.24 0.66 2.25; O 1.34 2.82 -1.60; O -0.80 -2.85 -1.89; Si 3.38 0.46 1.10"}, "highest_top": {"distance_from_the_lowest_site_Å": 5.5, "film's_bonds_changed_since_then": "none", "neighbours_Å": "O 2.33", "guest's_Bader_charge_e": 0.88, "cell's_moment_μB": 0, "lowest_empty_level": {"over_the_film's_valence_edge_eV": 3.77, "share_on_the_guest": 0.75}, "film's_strain_energy_eV": 0.35, "atoms_within_3.6_Å_of_the_guest_xyz": "O 2.08 0.29 -1.02; O 0.72 2.14 -2.04; O 0.30 -0.24 -3.08; Si 2.11 1.94 -1.24; O 2.87 -0.90 1.09; O 2.12 2.51 0.29; Si 3.20 -0.80 -0.50; O -0.26 0.85 3.32; Si 0.00 1.35 -3.30"}, "hops": [{"top_eV": 0.29, "neighbours_at_the_top_Å": "O 2.36", "next_site_eV": 0.11, "neighbours_there_Å": "O 2.42", "guest_moves_Å": 5.2, "film's_largest_move_Å": 0.2, "lesser_sites_passed": 1}, {"top_eV": 0.31, "neighbours_at_the_top_Å": "O 2.33", "next_site_eV": 0.22, "neighbours_there_Å": "O 2.29, O 2.43", "guest_moves_Å": 2.6, "film's_largest_move_Å": 0.1}, {"top_eV": 0.26, "neighbours_at_the_top_Å": "O 2.18", "next_site_eV": 0.23, "neighbours_there_Å": "O 2.29", "guest_moves_Å": 2.7, "film's_largest_move_Å": 0.2, "lesser_sites_passed": 1}, {"top_eV": 0.28, "neighbours_at_the_top_Å": "none (the nearest is O at 2.60)", "next_site_eV": 0.0, "neighbours_there_Å": "O 2.42", "guest_moves_Å": 4.7, "film's_largest_move_Å": 0.2, "lesser_sites_passed": 1}], "film's_bonds_changed_at_the_end": "none", "lasting_change_in_the_film_eV": 0.0}}}, "run_times": ["further relaxations at one charge, in r²SCAN at the searches' cutoff, in our DFT code, 2 runs (109 atoms): 1,482 to 1,489 s each on 8 vCPUs (Intel Xeon).", "a stretch of the search for hops, in r²SCAN at the searches' cutoff, in our DFT code, 3 runs (109 atoms): 2,653 to 7,705 s each on 16 vCPUs (AMD EPYC, Intel Xeon).", "single points in r²SCAN, with the search for lower states, in our DFT code, 6 runs (108 to 109 atoms): 167 to 591 s each on 8 vCPUs (AMD EPYC, Intel Xeon).", "single points in r²SCAN, then r²SCAN+rVV10, then PBEsol, with the search for lower states, in our DFT code, 6 runs (109 atoms): 130 to 277 s each on 8 vCPUs (Intel Xeon).", "single points in HSE06, then DD-PBE0, with the search for lower states, in our DFT code, 5 runs (109 atoms): 14 to 25 s each on one H100.", "relaxations of the film with the guest taken out, in r²SCAN at the searches' cutoff, in our DFT code, 2 runs (108 atoms): 110 to 214 s each on 4 vCPUs (AMD EPYC 9755, Intel Xeon).", "single points in HSE06, then DD-PBE0, with the search for lower states, in our DFT code (109 atoms): 851 s on 16 vCPUs (Intel Xeon)."]}